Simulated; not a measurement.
{"formula": "Ag2U3S8", "space_group": "C2/m", "property": "orbital make-up of the electronic states", "method": {"name": "r²SCAN+rVV10, with Löwdin's projections of the states", "program": "our DFT code", "known_error": "In our tests on 61 crystals, our DFT code and VASP agreed within 0.05 eV on a centre and 1 point on a share nine times in ten, but another choice of orbitals often changes a share by 10 to 60% of itself, and typically moves a centre by 0.1 eV, or by 0.3 for an early metal's d and 0.7 for a metal's p."}, "notes": ["Our DFT code projects the states on free atoms' orbitals, made orthogonal by Löwdin's method, and our own script averages over energy, so counts and shares are approximate.", "A shell's centre is the mean energy of the middle 80% of its filled states, over all its element's atoms, and its marks are the means around their 10% and 90% points. Its count includes its share of the bonds, so a formally empty shell has one too.", "Energies are from the valence-band top, and states are counted down to −12 eV, or −17 for U 6d and S 3p. A shell may have gaps between its marks, so its centre is a mean and needn't be a level. Weight in a distant band can pull a mark far out, and the centre too.", "In reality the 5f states of U are much changed by spin–orbit coupling and by correlation, which are left out, so their figures are only a rough guide.", "The shares of the highest filled and the lowest empty state are means over any states that are degenerate with them. Those within 0.3 eV can differ, since a flatter band nearby can outweigh that state.", "The rest of the states lies in shells that aren't named, such as most elements' outer s, or in no orbital, as between the atoms. Most metals' empty p shells aren't projected on, so their neighbours' counts and shares take in part of that weight.", "The d shell of U is wide enough to take in part of the neighbours' states, so its weight in the filled states can be too high.", "The remaining notes are on the crystal's structure and ground state.", "A partly filled 5f shell has several states in r²SCAN, and a calculation can end in one that is up to 0.1 eV per atom above the lowest, with another gap and another ranking of the magnetic orders.", "The ground state's moments on uranium are the spins alone, without the orbital moments that spin–orbit coupling brings. The real moments on uranium, and their order, may be quite different, or they may vanish.", "r²SCAN puts the filled 5f levels of uranium too high and the empty ones too low, so the real gap may be much wider than r²SCAN's.", "The ground state's two gaps alone don't show whether spin–orbit coupling has inverted the bands.", "r²SCAN+rVV10 can choose the wrong magnetic order, or give one to a crystal that really has none."], "structure": {"cell": {"a": 11.765, "b": 7.893, "c": 6.903, "beta": 96.2}, "sites": [["Ag", "4i", 0.2885, 0, 0.9446], ["U", "2a", 0, 0, 0], ["U", "4h", 0, 0.2562, 0.5], ["S", "4i", 0.1174, 0, 0.3485], ["S", "4i", 0.3795, 0, 0.6209], ["S", "8j", 0.1205, 0.2367, 0.8508]], "relaxed_in": "r²SCAN+rVV10", "starting_structure": "a calculated one from the Alexandria database"}, "values": {"filled_shells": {"Ag 4d": {"electrons_per_atom": 9.8, "centre_eV": -3.54, "lower_mark_eV": -4.5, "upper_mark_eV": -1.7}, "U 6d": {"electrons_per_atom": 2.5, "centre_eV": null, "lower_mark_eV": null, "upper_mark_eV": -1.8}, "U 5f": {"electrons_per_atom": 2.8, "centre_eV": -1.29, "lower_mark_eV": -3.0, "upper_mark_eV": -0.3}, "S 3p": {"electrons_per_atom": 4.4, "centre_eV": -2.92, "lower_mark_eV": -4.6, "upper_mark_eV": -1.4}}, "shares_within_0.3_eV_of_the_valence_band_top_percent": {"U 5f": 89, "U 6d": 4, "S 3p": 4, "Ag 4d": 1, "the rest": 3}, "shares_within_0.3_eV_of_the_conduction_band_bottom_percent": {"U 5f": 75, "S 3p": 11, "U 6d": 9, "Ag 4d": 1, "the rest": 4}, "shares_of_the_highest_filled_state_percent": {"U 5f": 85, "S 3p": 6, "U 6d": 5, "Ag 4d": 1, "the rest": 3}, "shares_of_the_lowest_empty_state_percent": {"U 5f": 73, "U 6d": 13, "S 3p": 9, "Ag 4d": 1, "the rest": 4}, "other_spins_edge_below_the_valence_band_top_eV": 0.41, "other_spins_edge_above_the_conduction_band_bottom_eV": 0.22, "top_and_bottom_have_opposite_spins": false}, "ground_state": {"method": "r²SCAN+rVV10", "program": "our DFT code", "energy_above_hull_meV_per_atom": 75, "magnetic_order": "ferrimagnetic"}, "notes_on_the_results": {"notes": ["Part of U 6d lies far down, among the s bands, which pull its lower mark down to −12.8 eV, and can pull its centre too, which comes out at −4.91 eV, so neither is given as a value."]}, "run_times": {"this_property": ["Our DFT code, r²SCAN+rVV10 single point with density of states (13 atoms, 144 k-points, 648-point k-mesh for the density of states, spin-polarised): 2.6 min on 16 vCPUs (Intel Xeon)."]}}